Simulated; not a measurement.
{"formula": "La2MnGa10", "space_group": "I4/mmm", "property": "relaxed structure and formation energy", "method": {"name": "r²SCAN", "program": "dft", "known_error": "On magnetic metals in our tests, it missed measured formation enthalpies by 0.08 eV per atom and volumes by 2% on average. Its competing phases and elements may have used any of our builds. Put on one zero, their energies agreed within 0.13 meV per atom in nine of ten, but about one magnetic run in fifty ended in another state."}, "notes": ["A learned potential took the relaxation's first steps, and DFT finished it. No distortion of lower symmetry was looked for, except any that an order of spins or orbitals brings, so the crystal may be unstable against one.", "The hull is built from a list of measured and predicted phases of these elements, in the same method. Most of those were relaxed by a learned potential and then loosely by DFT, which in a few left the potential's cell as it was.", "In our tests the cohesive energies of 22 transition metals missed by 0.4 eV per atom on average, and a compound carries its elements' errors in proportion.", "The states at the Fermi level are averaged over about 0.1 eV.", "A label such as Ga1 counts that element's sites, in the structure's order.", "Our list of phases has no other structure of this formula, so none was compared.", "r²SCAN can give a metal moments that are too large, or that the real one lacks, and can choose the wrong order."], "caution": "Some of these results are doubtful; see the notes after them.", "structure": {"cell": {"a": 4.342, "c": 26.897}, "sites": [["La", "4e", 0, 0, 0.1458], ["Mn", "2a", 0, 0, 0], ["Ga", "4d", 0, 0.5, 0.25], ["Ga", "4e", 0, 0, 0.3022], ["Ga", "4e", 0, 0, 0.3932], ["Ga", "8g", 0, 0.5, 0.052]], "relaxed_in": "r²SCAN", "before_relaxation": {"source": "a guess, made by putting other elements into another crystal's structure, and relaxing or resizing it with learned potentials", "space_group": "I4/mmm", "cell": {"a": 4.39, "c": 26.37}, "sites": [["La", "4e", 0, 0, 0.144], ["Mn", "2a", 0, 0, 0], ["Ga", "4d", 0, 0.5, 0.25], ["Ga", "4e", 0, 0, 0.3022], ["Ga", "4e", 0, 0, 0.3952], ["Ga", "8g", 0, 0.5, 0.0509]]}}, "values": {"formation_energy_eV_per_atom": -0.461, "energy_above_hull_meV_per_atom": 12, "cohesive_energy_eV_per_atom": 3.5, "band_gap_eV": 0.0, "states_at_fermi_level_per_eV_per_atom": 0.28, "unenhanced_sommerfeld_coefficient_mJ_per_K2_per_mol_of_atoms": 0.66, "density_g_per_cm3": 6.75, "volume_Å3_per_atom": 19.5, "magnetic_order": "ferromagnetic", "kind_of_order_is_decided_in_this_method": false, "net_moment_μB_per_formula_unit": 2.75, "dimensions_of_bonding": 3, "is_polar": false, "nearest_neighbours_Å": {"Ga–Ga": 2.45, "Mn–Ga": 2.58, "La–Ga": 3.24}, "neighbours": {"La": "16 Ga at 3.24 to 3.55 Å", "Mn": "8 Ga at 2.58 Å [cube]", "Ga1": "8 Ga (4 at 2.59 and 4 at 3.07 Å) and 4 La at 3.55 Å [distorted cuboctahedron]", "Ga2": "5 Ga (1 at 2.45 and 4 at 2.59 Å) and 4 La at 3.37 Å", "Ga3": "5 Ga (1 at 2.45 and 4 at 2.62 Å) and 4 La at 3.24 Å", "Ga4": "2 Mn at 2.58 Å, 7 Ga (2 at 2.62, 1 at 2.80 and 4 at 3.07 Å) and 2 La at 3.33 Å"}, "shortest_distances_of_other_pairs_Å": {"La–Mn": 3.92}, "lowest_mixture_of_other_formulas": [{"formula": "LaGa3", "space_group": "C2/m", "share_of_atoms": 0.615, "formation_energy_eV_per_atom": -0.682, "structure_is_by_analogy": true}, {"formula": "MnGa4", "space_group": "Im-3m", "share_of_atoms": 0.385, "formation_energy_eV_per_atom": -0.14, "structure_is_from": "the Materials Project"}], "energy_above_that_mixture_meV_per_atom": 12}, "notes_on_the_results": {"notes": ["The formation energy is relative to double hcp La, antiferromagnetic δ-Mn (lower in r²SCAN than its usual form) and α-Ga.", "The relaxed crystal is itself among the listed phases, one built by analogy with a form of La₂NiGa₁₀.", "The magnetic order is undecided, since the lowest states are too close to rank with confidence."]}, "run_times": {"relaxation_and_ground_state": ["The learned potential PET-OMat, first guess at the structure, which DFT may not use (13 atoms): 8 s on 4 vCPUs (Intel Xeon).", "r²SCAN single point, 2 runs (13 atoms, spin-polarised): 10 s (49 k-points) and 17 s (200 k-points, light settings) on 4 vCPUs (AMD EPYC).", "r²SCAN single point, 11 runs (spin-polarised): from 10 s (13 atoms, 243 k-points, light settings) to 2.2 min (52 atoms, 144 k-points) on 16 vCPUs, summing to 6.4 min.", "r²SCAN relaxation, 4 runs (spin-polarised): from 16 s (13 atoms, 144 k-points, 6 steps) to 3.1 min (52 atoms, 60 k-points, 5 steps) on 16 vCPUs, summing to 4.7 min.", "r²SCAN single point with band energies (13 atoms, 576 k-points, bands at 127 k-points, spin-polarised): 27 s on 16 vCPUs (AMD EPYC).", "Together these used 3.1 vCPU-hours."]}}